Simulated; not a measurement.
{"formula": "FeSeS", "space_group": "Pmn2_1", "property": "relaxed structure and formation energy", "method": {"name": "r²SCAN", "program": "dft", "known_error": "On compounds other than oxides and halides in our tests, it missed measured formation enthalpies by 0.06 eV per atom and volumes by 1.6% on average. Its competing phases and elements may have used any of our builds. Put on one zero, their energies agreed within 0.13 meV per atom in nine of ten, but about one magnetic run in fifty ended in another state."}, "notes": ["A learned potential took the relaxation's first steps, and DFT finished it. No distortion of lower symmetry was looked for, except any that an order of spins or orbitals brings, so the crystal may be unstable against one.", "The hull is built from a list of measured and predicted phases of these elements, in the same method. Most of those were relaxed by a learned potential and then loosely by DFT, which in a few left the potential's cell as it was.", "In our tests the cohesive energies of 22 transition metals missed by 0.4 eV per atom on average, and a compound carries its elements' errors in proportion."], "values": {"formation_energy_eV_per_atom": -0.388, "energy_above_hull_meV_per_atom": 32, "cohesive_energy_eV_per_atom": 3.77, "band_gap_eV": 1.01, "gap_is_direct": false, "least_direct_gap_eV": 1.35, "density_g_per_cm3": 6.18, "volume_Å3_per_atom": 14.95, "magnetic_order": "none", "dimensions_of_bonding": 3, "is_polar": true, "nearest_neighbours_Å": {"Fe–S": 2.23, "Fe–Se": 2.35}, "neighbours": {"Fe": "3 S (1 at 2.23 and 2 at 2.28 Å) and 3 Se (2 at 2.35 and 1 at 2.36 Å) [FeS₃Se₃ octahedron, angles 82 to 100°]", "Se": "3 Fe (2 at 2.35 and 1 at 2.36 Å) and 1 S at 2.39 Å", "S": "3 Fe (1 at 2.23 and 2 at 2.28 Å) and 1 Se at 2.39 Å"}, "shortest_distances_of_other_pairs_Å": {"Fe–Fe": 3.48}, "lowest_mixture_of_other_formulas": [{"formula": "FeS2", "space_group": "Pnnm", "share_of_atoms": 0.5, "formation_energy_eV_per_atom": -0.518, "structure_is_from": "the Materials Project"}, {"formula": "Fe4Se5", "space_group": "P4/n", "share_of_atoms": 0.375, "formation_energy_eV_per_atom": -0.429, "structure_is_from": "our own calculations"}, {"formula": "Se", "share_of_atoms": 0.125}], "energy_above_that_mixture_meV_per_atom": 32}, "structure": {"cell": {"a": 3.482, "b": 5.588, "c": 4.611}, "sites": [["Fe", "2a", 0, 0.2378, 0], ["Se", "2a", 0, 0.6264, 0.201], ["S", "2a", 0, 0.8806, 0.785]], "relaxed_in": "r²SCAN", "before_relaxation": {"source": "a calculated one from the Open Quantum Materials Database", "space_group": "Pmn2_1", "cell": {"a": 3.467, "b": 5.594, "c": 4.625}, "sites": [["Fe", "2a", 0, 0.2371, 0], ["Se", "2a", 0, 0.6242, 0.2037], ["S", "2a", 0, 0.8831, 0.7794]]}}, "notes_on_the_results": {"notes": ["Through its 3 S, Fe shares corners with 6 Fe (Fe–S–Fe 100 to 121°). That count leaves out Se.", "The formation energy is relative to ferromagnetic bcc Fe, trigonal Se and orthorhombic S₈.", "Another structure of this formula, one from Alexandria in space group P2_1/c, lies 5 meV per atom below the crystal. That structure has a formation energy of −0.393 eV per atom and 14.9 Å³ per atom, and is listed with 12 atoms in its primitive cell. On its own mesh of k-points, that structure's gap is 1.1 eV in r²SCAN.", "The FeS₂ in the mixture lies 11 meV per atom below its usual form, which is in space group Pa-3 (COD 7700358).", "This is the lowest state found from six collinear starts. With the two compared states relaxed and with the full k-points, the best magnetic state is antiferromagnetic, with moments of up to 3.2 μB, and lies 185 meV per Fe higher.", "The band gap is indirect, from a point near k = (0, 0, 0.38) to a point near k = (0.48, 0.5, 0). The least direct gap lies at the zone-boundary point k = (0, 0.5, 0). Here k is in the reciprocal axes of the conventional cell.", "At its size, the gap in r²SCAN is typically 20 to 40% too narrow, by our tests, and can be under half the real one."]}, "run_times": {"relaxation_and_ground_state": ["The learned potential PET-OMat, first guess at the structure, which DFT may not use (6 atoms): 9 s on 4 vCPUs (AMD EPYC).", "r²SCAN single point, 9 runs: from 6 s (6 atoms, 72 k-points, light settings) to 36 s (6 atoms, 300 k-points, spin-polarised, light settings) on 4 vCPUs (AMD EPYC), summing to 3.0 min.", "r²SCAN single point, 3 runs (spin-polarised): from 11 s (12 atoms, 150 k-points, light settings) to 18 s (6 atoms, 840 k-points) on 16 vCPUs (AMD EPYC), summing to 43 s.", "r²SCAN relaxation (6 atoms, 200 k-points, 6 steps): 17 s on 4 vCPUs (AMD EPYC).", "r²SCAN relaxation (6 atoms, 360 k-points, spin-polarised, 7 steps): 30 s on 16 vCPUs (Intel Xeon).", "r²SCAN single point with band energies, 3 runs (6 atoms, 96 k-points): from 7 s (bands at 7 k-points) to 19 s (bands at 144 k-points) on 4 vCPUs (AMD EPYC), summing to 37 s.", "Together these used 36 vCPU-minutes."]}}